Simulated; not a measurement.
{"conductor": "CuAl2 (θ phase)", "boundary": "(211) twin boundary", "disorientation_deg": 68, "guest": "Ta in place of Cu", "series": ["The resistance that guests add to the (211) twin boundary of CuAl2 (θ phase)", "The resistance that Ta adds to conductors' grain boundaries"], "method": "Landauer transmission at zero bias between two semi-infinite perfect crystals, from plane-wave PAW DFT in our DFT code, in r²SCAN, PBEsol and LAK (the meta-GGA of Lebeda, Aschebrock and Kümmel), all on one structure. The junction's potential comes from a slab of 120 atoms, with about 15 Å or more of each crystal, k-points that span 38 Å or more, a Gaussian smearing of 0.1 eV and no search for lower electronic states. Each crystal's potential comes from a bulk run of its own. The plane waves fade out smoothly around 450 eV in r²SCAN, 360 eV in PBEsol and 570 eV in LAK. The conductance per area, G, is averaged over the electrons' energies at 300 K, with the atoms at rest, and is summed over 847 inequivalent k-points in r²SCAN, which the program refined. With G₁ and G₂ the perfect crystals' ballistic conductances, the specific resistance is 1/G − (1/G₁ + 1/G₂)/2, a formula that takes the arriving electrons' directions to be randomised. 1 fΩ m² is 10⁻¹⁵ Ω m². Those sizes and methods are of the cell with 2.71 guests per nm². The clean boundary has the same cutoffs, in its own repeat.", "structure_found_by": "The clean boundary is flat, ordered and at 0 K. 873 trials on interatomic potentials, ranked by the learned potential PET-MAD, proposed its forms, at the crystal's own composition. r²SCAN relaxed the best in a periodic bicrystal, whose boundaries are about 14 Å apart, and this is the lowest that ended soundly, or the simplest that ties with it. It was then set between two perfect crystals at r²SCAN's lattice, which were held at the offset of that bicrystal's grains, and r²SCAN relaxed the 19 Å between them again, in a slab with about 7 Å or more of each. At 1.36 guests per nm², a learned potential proposed the guest's sites, r²SCAN relaxed 7 of them, and the lowest sound one was taken. Each denser cell starts from that site in a smaller repeat, with no new search, so it needn't be the lowest form at its coverage, and whether it would form wasn't calculated. Every cell was relaxed as a bicrystal with guests at one of its two boundaries, whose grains could part and slide, and then between perfect crystals as the clean one was. The guests are an ordered array, and not a random one. The dilute guest had no moment over 0.1 μB, so no cell has spin.", "tests": "On 15 ordered grain boundaries in 11 conductors, 25 Å of each crystal in the slab changed the resistance by at most 0.5%. Relaxing a region about 10 Å thicker around each of those boundaries changed its resistance by at most 2%. As a second code, SIESTA with TBtrans repeated 200 of our smaller ordered boundaries in PBEsol, on the same structures and by the same formula. Of those, 95 had a guest, and 183 were drawn at random. It gave no result on 2 more. Our DFT code's whole resistance differed from SIESTA's by a median 1.3%, and by at most 20%. In seven null tests, in which the guest was the host's own atom in a shaken supercell, the resistance came within 1.5% of the clean boundary's, and our margin for a real change is twice that. Without the refined run, what the guests add in the main method moved by a median 0.2% of the clean boundary's resistance, and by at most 3%, in 51 cells of 19 cases. A null test at copper's coherent twin was then 3.6% off, so without that run the margin is 7% at a boundary that reflects under a tenth.", "lab_check": "We found no usable measurement of what a known amount of an impurity adds to a boundary's resistance. On elemental metals' clean boundaries this method missed its lab check, as in earlier studies, since real polycrystals resisted up to several times as much.", "doubts": ["Some of these results are doubtful; see the notes after them."], "the_dilute_site": {"about": "In r²SCAN, PBEsol and RPBE, on r²SCAN's structures, scaled to each method's lattice, at a fixed length and at 0 K. A negative energy favours the boundary over the guest's lowest such site in the bulk. In 20 tests, twice the area moved such an energy by about 0.04 eV on average (3 to 6% of the mean size), and by 0.2 eV at most. The lab check above isn't of these energies.", "sort": "in place of Cu", "distance_from_the_boundary's_plane_A": 1.43, "segregation_energy_eV": {"r²SCAN": -0.89, "PBEsol": -0.75, "RPBE": -0.75}}, "by_coverage": [{"guests_per_nm2": 1.36, "guests'_spacing_along_their_rows_and_between_those_A": [8.4, 8.8], "doubts": ["Some of these results are doubtful; see the notes after them."], "results": {"r²SCAN": {"specific_resistance_fOhm_m2": 1.09, "conductance_per_fOhm_m2": 0.4676, "perfect_crystal's_ballistic_conductance_per_fOhm_m2": 0.952, "percent_of_channels_reflected": 50.9, "program's_estimate_of_the_k_sum's_error_in_the_conductance_percent": 0.8}, "PBEsol": {"specific_resistance_fOhm_m2": 1.04, "conductance_per_fOhm_m2": 0.4877, "perfect_crystal's_ballistic_conductance_per_fOhm_m2": 0.987, "percent_of_channels_reflected": 50.6, "program's_estimate_of_the_k_sum's_error_in_the_conductance_percent": 0.8}, "LAK": {"specific_resistance_fOhm_m2": 1.12, "conductance_per_fOhm_m2": 0.457, "perfect_crystal's_ballistic_conductance_per_fOhm_m2": 0.932, "percent_of_channels_reflected": 51.0, "program's_estimate_of_the_k_sum's_error_in_the_conductance_percent": 0.7}}, "clean_boundary's_specific_resistance_fOhm_m2": {"r²SCAN": 0.914, "PBEsol": 0.867, "LAK": 0.948}, "added_resistance_fOhm_m2": {"r²SCAN": 0.174, "PBEsol": 0.17, "LAK": 0.167}, "added_as_percent_of_the_clean": {"r²SCAN": 19, "PBEsol": 20, "LAK": 18}, "agreement": "All 3 methods with a value have it raise the resistance, by 18% to 20%.", "in_r²SCAN": {"guest's_neighbours_within_1.25_times_its_shortest_bonds_A": {"Cu": [2.51, 2.64], "Al": [2.58, 2.6, 2.64, 2.68, 2.74, 2.82, 2.82, 2.87, 2.91]}, "widening_over_the_clean_boundary_A": 0.06, "grains'_slide_from_the_start_A": 0.16, "largest_change_in_a_distance_under_3.5_A_from_the_start_A": 0.1, "guest's_Bader_charge_e": "left out, as the program doubted its basins"}, "notes_on_the_results": {"doubts": ["In r²SCAN and PBEsol and LAK this cell or the clean one lacks the second, refined self-consistent run, so their difference is less sure."]}}, {"guests_per_nm2": 2.71, "guests'_spacing_along_their_rows_and_between_those_A": [4.9, 7.6], "doubts": ["Some of these results are doubtful; see the notes after them."], "results": {"r²SCAN": {"specific_resistance_fOhm_m2": 1.18, "conductance_per_fOhm_m2": 0.4478, "perfect_crystal's_ballistic_conductance_per_fOhm_m2": 0.952, "percent_of_channels_reflected": 53.0, "program's_estimate_of_the_k_sum's_error_in_the_conductance_percent": 0.8}, "PBEsol": {"specific_resistance_fOhm_m2": 1.13, "conductance_per_fOhm_m2": 0.4665, "perfect_crystal's_ballistic_conductance_per_fOhm_m2": 0.987, "percent_of_channels_reflected": 52.7, "program's_estimate_of_the_k_sum's_error_in_the_conductance_percent": 0.8}, "LAK": {"specific_resistance_fOhm_m2": 1.21, "conductance_per_fOhm_m2": 0.4383, "perfect_crystal's_ballistic_conductance_per_fOhm_m2": 0.933, "percent_of_channels_reflected": 53.0, "program's_estimate_of_the_k_sum's_error_in_the_conductance_percent": 0.8}}, "clean_boundary's_specific_resistance_fOhm_m2": {"r²SCAN": 0.914, "PBEsol": 0.867, "LAK": 0.948}, "added_resistance_fOhm_m2": {"r²SCAN": 0.269, "PBEsol": 0.264, "LAK": 0.261}, "added_as_percent_of_the_clean": {"r²SCAN": 29, "PBEsol": 30, "LAK": 28}, "agreement": "All 3 methods with a value have it raise the resistance, by 28% to 30%.", "in_r²SCAN": {"guest's_neighbours_within_1.25_times_its_shortest_bonds_A": {"Al": [2.46, 2.46, 2.6, 2.63, 2.8, 2.82, 2.9, 2.91, 2.92], "Cu": [2.54, 2.64]}, "widening_over_the_clean_boundary_A": 0.06, "grains'_slide_from_the_start_A": 0.45, "largest_change_in_a_distance_under_3.5_A_from_the_start_A": 0.34, "guest's_Bader_charge_e": "left out, as the program doubted its basins"}, "notes_on_the_results": {"doubts": ["From its start at the searched site the grains slid by 0.5 Å, and neighbours' distances changed by up to 0.3 Å. So the boundary has changed its form, and the added resistance includes that.", "In r²SCAN and PBEsol and LAK this cell or the clean one lacks the second, refined self-consistent run, so their difference is less sure."]}}], "the_boundary": {"about": "In r²SCAN, for the clean boundary in the periodic bicrystal. A bond joins unlike atoms within 3.2 Å. An atom is disturbed if its neighbours lie, as a root mean square, over a tenth of the shortest bond from their places in either grain.", "lattice_constants_A": [6.001, 6.001, 4.8], "energy_J_m2": 0.283, "excess_volume_A3_per_A2": 0.0, "repeat's_area_A2": 36.9, "the_boundary's_plane_is": "no mirror or glide plane", "disturbed_atoms_per_nm2": 35.2, "net_bonds_missing_per_nm2": 2.7, "shortest_distances_A": {"bicrystal": {"Al–Al": 2.63, "Al–Cu": 2.45, "Cu–Cu": 2.38}, "bulk": {"Al–Al": 2.7, "Al–Cu": 2.56, "Cu–Cu": 2.4}}}, "structure_at_2.71_guests_per_nm2": {"guest's_place_among_the_atoms_between_counted_from_0": 26, "repeat_in_the_plane_A": [[7.6847, 0.0, 0.0], [0.8445, 4.8015, 0.0]], "lower_crystal": {"fills_the_heights_below_A": 4.824, "vectors_A": [[0.8445, 4.8015, 0.0], [-7.6847, 0.0, 0.0], [-3.8423, -1.8753, 2.3425]], "atoms_A": [["Cu", 8.449, 4.679, 6.581], ["Cu", 6.951, 6.142, 7.752], ["Al", 12.289, 5.279, 8.286], ["Al", 6.954, 3.667, 8.39], ["Al", 9.945, 3.135, 7.965], ["Al", 9.297, 5.811, 8.711]]}, "atoms_between_A": [["Cu", 2.266, 3.225, 5.398], ["Al", 5.264, 0.222, 5.621], ["Al", 7.606, 2.355, 5.936], ["Al", 2.265, 0.748, 6.052], ["Al", 4.614, 2.897, 6.361], ["Cu", 8.45, 4.679, 6.591], ["Cu", 6.112, 1.353, 7.756], ["Al", 2.289, 3.152, 7.954], ["Al", 3.766, 0.485, 8.298], ["Al", 6.952, 3.677, 8.392], ["Al", 0.811, 1.012, 8.677], ["Cu", 4.609, 2.819, 8.912], ["Cu", 3.145, 4.256, 10.14], ["Al", 6.123, 1.295, 10.3], ["Al", 0.844, 3.427, 10.611], ["Al", 3.173, 1.778, 10.767], ["Al", 5.439, 4.001, 11.062], ["Cu", 0.797, 0.939, 11.187], ["Cu", 7.006, 2.519, 12.296], ["Al", 3.146, 4.224, 12.913], ["Al", 4.776, 1.665, 12.992], ["Al", 8.021, 4.779, 13.156], ["Al", 1.616, 2.041, 13.229], ["Cu", 5.559, 4.01, 13.61], ["Cu", 6.987, 2.327, 14.701], ["Al", 3.567, 0.639, 15.26], ["Ta", 0.99, 0.644, 15.567], ["Al", 1.724, 2.987, 15.678], ["Al", 6.997, 4.697, 15.668], ["Al", 4.903, 2.807, 15.874], ["Cu", 3.309, 4.073, 17.274], ["Al", 7.187, 2.193, 17.391], ["Al", 2.395, 1.678, 17.901], ["Al", 4.759, 0.089, 17.928], ["Al", 0.948, 4.417, 18.127], ["Cu", 4.792, 2.561, 18.412], ["Cu", 6.304, 1.122, 19.594], ["Al", 3.316, 4.116, 19.819], ["Al", 0.958, 1.995, 20.131], ["Al", 6.315, 3.573, 20.252], ["Al", 3.963, 1.446, 20.569], ["Cu", 0.962, 4.463, 20.749], ["Cu", 2.454, 2.993, 21.927], ["Al", 6.305, 1.2, 22.151], ["Al", 4.79, 3.866, 22.463], ["Al", 1.598, 0.672, 22.571], ["Al", 7.793, 3.337, 22.894], ["Cu", 3.946, 1.542, 23.122]], "upper_crystal": {"fills_the_heights_above_A": 23.694, "vectors_A": [[-0.8445, -4.8015, 0.0], [7.6847, 0.0, 0.0], [3.8423, 1.8753, 2.3425]], "atoms_A": [["Cu", 0.093, -0.339, 20.765], ["Cu", 1.592, -1.802, 21.937], ["Al", -3.747, -0.939, 22.47], ["Al", 1.588, 0.674, 22.575], ["Al", -1.403, 1.205, 22.149], ["Al", -0.755, -1.47, 22.895]]}}, "notes_on_the_results": {"doubts": ["Its disturbed atoms lie in separate layers, or spread over more than 9 Å, so it may include a fault beside the named boundary, and its values are those of the whole.", "The dilute search set a lower form aside, since the host changed in it or the guest left."]}, "run_times": ["r²SCAN relaxation between two leads, in our DFT code (84 atoms): 11 s on one H200.", "r²SCAN relaxation of a bicrystal and its third vector, in our DFT code, 2 runs (144 atoms): 108 to 168 s each on 32 vCPUs (AMD EPYC 9755, Intel Xeon).", "r²SCAN relaxation between two leads, in our DFT code, 2 runs (84 to 168 atoms): 96 to 157 s each on 32 vCPUs (AMD EPYC 9755).", "r²SCAN transmission in our DFT code, 2 runs (120 to 240 atoms): 92 to 230 s each on one H100.", "PBEsol transmission in our DFT code, 2 runs (120 to 240 atoms): 89 to 176 s each on one H100.", "LAK transmission in our DFT code, 2 runs (120 to 240 atoms): 114 to 316 s each on one H100.", "r²SCAN transmission in our DFT code (120 atoms): 2,576 s on 32 vCPUs (Intel Xeon).", "PBEsol transmission in our DFT code (120 atoms): 2,397 s on 32 vCPUs (Intel Xeon).", "LAK transmission in our DFT code (120 atoms): 1,526 s on 32 vCPUs (AMD EPYC).", "r²SCAN relaxation of a bicrystal and its third vector, in our DFT code, 2 runs (72 atoms): 87 to 91 s each on 16 vCPUs (AMD EPYC, Intel Xeon)."]}